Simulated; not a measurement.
{"formula": "La3Ga2Ge3", "space_group": "I4cm", "property": "optical response and colour of a metal", "method": {"name": "r²SCAN", "program": "dft", "known_error": "In our tests on 21 metals, its reflectance near 633 nm missed the measured one by 4 percentage points in the median, but by 19 to 28 in copper, TiN and AuAl₂, and in an earlier test by 38 in VN."}, "notes": ["The spectrum is that of independent particles, without local fields or spin–orbit coupling. The free electrons' damping isn't calculated, but taken as 0.1 eV. The transitions between bands are smeared by 0.1 eV, and their lifetimes, which would smooth peaks and dips, are left out.", "A reflectance is a flat surface's at normal incidence, and the colour is that of its mirror reflection in daylight. They and ε are means over polarisations. The film is free-standing and has that mean ε, and the sunlight is AM1.5G. The sphere is far smaller than the wavelength, and a value for a range is a mean over photon energy. The dip is the lowest clear local minimum from 390 to 750 nm, and its place is only rough.", "r²SCAN misplaces the f levels of La, so the transitions from or to them are unreliable.", "The lowest plasmon is taken as the first energy at which ε₁ rises through zero with an ε₂ under 2, or under 5 if that zero is sharp. The strongest peak of energy loss can lie far higher. Over 8 eV ε₁ often grazes zero, so the plasmon can be many eV wide, and another zero could have counted. Its energy hasn't been tested against measurement."], "caution": "The crystal's structure or ground state is in some doubt; see the notes after the results.", "values": {"unscreened_plasma_energy_of_free_electrons_eV": 2.04, "least_unscreened_plasma_energy_over_polarisations_eV": 1.88, "polarisation_of_plasmon_and_onset": "along c", "lowest_plasmon_eV": 13.66, "interband_onset_eV": null, "reflectance_percent": {"450 nm": 53, "550 nm": 50, "633 nm": 49, "650 nm": 50}, "permittivity_at_633_nm": {"ε1": 4.6, "ε2": 19}, "dip_in_reflectance": {"wavelength_nm": 630, "reflectance_percent": 49}, "interband_ε2": {"0.5 eV": 42, "0.75 eV": 33, "1 eV": 36, "1.25 eV": 35, "1.5 eV": 28, "2 eV": 19, "3 eV": 16, "5 eV": 8.6}, "colour_CIELAB": {"L*": 76, "a*": 1, "b*": -2, "C*": 2}, "sunlight_absorbed_by_an_opaque_piece_percent": 45, "daylight_through_a_10_nm_film_percent": 23, "width_of_hyperbolic_range_eV": 0.0, "absorption_of_a_small_sphere_in_water_um2_per_um3": {"400 to 700 nm": 13, "700 to 1350 nm": 4.6}, "mean_interband_ε2_from_800_to_2500_nm": 34}, "structure": {"cell": {"a": 8.207, "c": 11.667}, "sites": [["La", "4a", 0, 0, 0], ["La", "8c", 0.166, 0.666, 0.2429], ["Ga", "8c", 0.1352, 0.6352, 0.9382], ["Ge", "4a", 0, 0, 0.2528], ["Ge", "8c", 0.1463, 0.6463, 0.5453]], "relaxed_in": "r²SCAN", "starting_structure": "a guess, made by putting other elements into another crystal's structure, and relaxing or resizing it with learned potentials"}, "ground_state": {"method": "r²SCAN", "program": "dft", "energy_above_hull_meV_per_atom": 26, "magnetic_order": "none"}, "notes_on_the_results": {"notes": ["The free electrons' plasma energy is 2.04 eV (1.9 across c and 2.3 along c). The plasmon is given for light polarised along c, where the crystal conducts best. That polarisation's ε₁ first rises through zero at 0.28 eV, but with an ε₂ of 71 that is too damped to count as a plasmon. The lowest zero that is sharp, or has little loss, is the plasmon at 13.66 eV.", "For light polarised along c, the ε₂ of the transitions between bands is already over 1 at 0.3 eV, the lowest energy that is looked at, so no onset is given. A clear window, in which it stays under 1 just above the plasmon, is looked for only where the plasmon lies under 5 eV.", "At 633 nm, depending on the polarisation, it reflects 50% across c and 48% along c, a contrast of 2 points.", "The absorption of a small sphere of it in water has no strong, clear peak between 0.5 and 5 eV, but rises to 61 μm² per μm³ by 5 eV. The sphere's plasmon needs ε₁ near −3.5 and a small ε₂.", "From 1.34 eV to 1.81 eV, ε₁ is negative for one polarisation and positive for another. But to count as hyperbolic it has to be larger in size than ε₂ in both, and no such range is 0.05 eV wide. Within that stretch it comes nearest at 1.48 eV, where ε is 5.3 + 29i across c and −2.3 + 26i along c.", "The remaining notes are on the crystal's structure and ground state.", "Another structure of this formula, one built by analogy with a form of Er₃Ga₂Ge₃, in space group Cmcm, lies 14 meV per atom below the crystal."]}, "run_times": {"this_property": ["r²SCAN single point with independent-particle optics (16 atoms, 200 k-points, 100-point k-mesh for the optics, 283 bands, k·p interpolation between the k-points): 6.8 min on 4 vCPUs (Intel Xeon)."]}}